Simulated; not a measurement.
{"material": "amorphous Si₅₇H₄₃ at 1.706 g/cm³", "family": "covalent amorphous films", "design": {"base": "Si", "second": "H", "second_percent": 43, "third": null, "third_percent": 0, "fourth": null, "fourth_percent": 0, "packing": 82}, "nominal_atomic_percent": {"H": 43.0, "Si": 57.0}, "method": "One cell of this glass, which learned potentials quenched from the melt and DFT then relaxed. One cell's values scatter about the glass's. Springs hindered gas molecules from forming while it was hot, and where there is Si they also hinder any O from bonding to C or H. The density is an input. So fast a quench leaves far more dangling bonds than a real film has, and the composition may really crystallise or unmix. VASP then calculated the cells in r²SCAN+rVV10 at one k-point, without spin. A learned potential proposes how the ions follow a strain or a field, and directions in which it slides are pinned. That can leave one cell's modulus a fifth too high. The moduli are Voigt's averages, an upper bound. Neighbours are counted within 0.4 Å of the sum of their covalent radii but not across four-membered rings, and their means are over the atoms other than hydrogen. The mean bond length averages each kind of bond's median, and leaves out bonds to hydrogen. The formation energy is from the elements' crystals and molecules, with no correction. The electrons' responses are plain r²SCAN's. The spectrum is of independent electrons on a finer mesh, with the empty bands raised by HSE06's shift. The index is at 633 nm, from ε∞ in a finite field, with that spectrum's dispersion.", "check_against_measurements": {"summary": "Against measurements on deposited films, at their measured densities, this method's mean error, and its root-mean-square error in a change, were: Young's modulus 15% high and 31% (9 cases, and 4 with no value); index 31% high and 76% (10 cases, and 7 with no value); dielectric constant κ 4% low and 23% (13 cases, and 1 with no value). Over amorphous materials of all sorts, they were 1% high and 2% for 50 bond lengths, and 1% high and 13% for 53 coordination numbers. The index did no better than predicting no change. No formation energy or thermal conductivity was compared.", "properties": {"Young's modulus": {"bar": "missed, with an error in a change of 31%, against a bar of 22% and 143% for predicting no change", "least_change_taken_as_resolved": "37%"}, "dielectric constant κ": {"bar": "missed, with an error in a change of 23%, against a bar of 15% and 40% for predicting no change", "least_change_taken_as_resolved": "27%"}, "mean bond length": {"bar": "missed, with an error in a change of 2.7% among films, against a bar of 2% and 22% for predicting no change", "least_change_taken_as_resolved": "4%"}, "mean coordination number": {"bar": "missed, with an error in a change of 13% (15% among films), against a bar of 10% and 69% for predicting no change", "least_change_taken_as_resolved": "17%"}}, "failed": {"refractive index": "an error in a change of 76%, against a bar of 3.5% and 18% for predicting no change"}}, "atoms_in_the_cell": {"H": 62, "Si": 82}, "density_g_per_cm3": 1.706, "youngs_modulus_gpa": 47.385, "mean_coordination": 3.988, "mean_bond_length_angstrom": 2.345, "formation_energy_ev_per_atom": 0.165, "pressure_gpa": 0.074, "static_dielectric_constant": 8.579, "refractive_index": 2.894, "bulk_modulus_gpa": 30.712, "shear_modulus_gpa": 19.063, "electronic_dielectric_constant": 7.323, "hse06_gap_between_levels_at_gamma_ev": 0.917, "failures": [], "structure_from_the_learned_potential": {"cubic_cell_side_angstrom": 13.205, "positions_angstrom": {"H": [[1.273, 8.373, 8.016], [3.021, 10.019, 2.383], [5.444, 9.652, 9.144], [5.058, 8.065, 0.884], [1.342, 4.276, 10.251], [10.883, 12.225, 2.125], [1.926, 7.003, 5.404], [11.713, 4.43, 3.035], [0.695, 0.504, 6.098], [1.321, 11.935, 4.727], [7.535, 7.977, 3.577], [4.326, 13.18, 9.033], [9.614, 3.226, 0.092], [4.622, 11.072, 1.58], [3.721, 5.091, 0.448], [3.162, 4.413, 5.063], [4.019, 8.096, 6.69], [4.606, 12.02, 3.856], [11.964, 6.401, 10.283], [3.128, 7.706, 11.195], [0.292, 8.647, 6.035], [7.141, 4.706, 5.843], [9.065, 11.576, 2.881], [11.124, 9.354, 10.226], [9.954, 9.076, 8.899], [5.827, 2.298, 6.101], [12.874, 3.188, 1.538], [6.986, 11.204, 6.369], [2.078, 2.307, 4.755], [2.093, 10.653, 8.476], [9.549, 0.575, 0.969], [3.559, 3.754, 10.214], [1.439, 3.535, 2.973], [2.943, 0.158, 4.936], [6.372, 3.825, 8.237], [9.064, 10.149, 4.394], [11.286, 1.055, 3.084], [5.208, 7.391, 10.256], [6.724, 7.591, 8.407], [2.514, 3.708, 11.989], [11.773, 5.379, 1.197], [6.807, 11.031, 3.286], [9.129, 13.133, 5.026], [7.898, 2.407, 8.106], [1.771, 5.12, 12.94], [3.411, 2.762, 2.897], [3.935, 5.716, 6.566], [8.788, 6.005, 0.192], [12.707, 11.49, 1.017], [5.737, 4.503, 3.727], [7.911, 8.05, 5.977], [11.037, 10.804, 8.585], [2.527, 12.683, 7.2], [6.707, 13.121, 9.22], [2.043, 9.22, 4.52], [8.686, 9.889, 7.321], [10.704, 2.937, 4.99], [2.669, 6.706, 2.081], [6.055, 0.163, 7.142], [9.394, 2.886, 2.748], [11.952, 8.839, 7.612], [3.627, 2.602, 8.301]], "Si": [[1.104, 8.137, 4.91], [7.632, 6.099, 1.137], [11.462, 9.083, 2.738], [1.46, 2.688, 12.118], [0.761, 10.789, 9.131], [4.99, 11.97, 0.454], [4.545, 1.821, 2.725], [7.795, 0.601, 4.365], [5.973, 0.843, 5.832], [0.059, 5.526, 7.79], [1.462, 7.401, 1.533], [11.912, 2.38, 5.675], [11.925, 5.478, 4.066], [11.361, 6.144, 8.932], [8.281, 3.129, 12.628], [2.063, 10.669, 12.558], [12.175, 10.298, 7.76], [10.675, 12.824, 0.791], [12.59, 1.134, 3.802], [10.338, 9.494, 4.798], [13.085, 10.712, 2.236], [12.982, 7.361, 3.165], [7.184, 8.681, 11.728], [9.728, 6.015, 4.754], [8.143, 11.263, 7.306], [6.656, 4.053, 0.805], [11.251, 0.636, 9.494], [1.71, 7.031, 8.485], [12.35, 0.858, 13.062], [0.674, 9.552, 11.098], [7.532, 11.905, 9.457], [0.631, 3.688, 9.077], [8.359, 4.711, 10.756], [1.875, 9.707, 1.489], [12.37, 3.128, 12.27], [10.212, 11.253, 12.283], [9.323, 12.824, 10.716], [7.698, 0.879, 12.107], [9.661, 7.657, 8.635], [7.272, 12.238, 0.481], [4.305, 0.174, 4.37], [5.632, 6.761, 8.985], [1.693, 7.463, 10.836], [10.637, 1.294, 7.327], [8.517, 4.178, 5.583], [11.604, 9.408, 11.622], [5.962, 7.291, 13.178], [11.829, 2.81, 10.05], [9.707, 8.496, 1.311], [4.844, 3.751, 10.951], [4.284, 0.973, 0.588], [6.022, 10.237, 10.389], [6.25, 3.346, 2.933], [0.914, 6.307, 12.74], [1.934, 1.306, 0.729], [2.094, 3.527, 5.586], [3.851, 6.859, 7.504], [1.767, 0.799, 10.783], [8.587, 7.134, 2.938], [8.761, 7.091, 10.852], [11.619, 11.221, 5.686], [4.96, 5.14, 12.829], [9.353, 7.778, 6.229], [8.321, 2.745, 3.768], [1.443, 0.481, 7.375], [0.28, 13.049, 9.28], [2.251, 2.62, 7.735], [10.123, 4.204, 9.315], [5.346, 1.537, 11.701], [7.694, 12.108, 2.761], [9.861, 12.573, 6.361], [9.131, 3.037, 7.555], [13.142, 4.406, 5.754], [6.39, 4.623, 9.49], [13.174, 12.088, 4.138], [3.971, 0.078, 10.476], [8.393, 10.114, 0.012], [1.03, 12.809, 12.627], [4.207, 11.234, 11.606], [11.934, 5.502, 12.93], [0.672, 2.433, 2.34], [10.511, 7.439, 12.486]]}}, "structure_relaxed_by_dft": {"cubic_cell_side_angstrom": 13.205, "positions_angstrom": {"H": [[1.397, 8.373, 7.963], [2.966, 10.019, 2.475], [5.385, 9.69, 9.16], [5.326, 7.955, 1.016], [1.395, 4.247, 10.246], [10.805, 12.184, 2.06], [1.92, 7.146, 5.353], [11.675, 4.327, 3.04], [0.466, 0.58, 6.125], [1.297, 12.062, 4.629], [7.466, 7.832, 3.508], [4.268, 13.151, 9.04], [9.614, 3.229, 0.131], [4.582, 11.175, 1.623], [3.747, 5.132, 0.418], [3.179, 4.359, 5.007], [4.03, 7.601, 6.454], [4.636, 12.103, 3.876], [12.014, 6.41, 10.3], [3.125, 7.735, 11.201], [13.039, 8.095, 6.108], [7.161, 4.733, 5.834], [9.101, 11.508, 2.898], [11.166, 9.342, 10.165], [9.91, 9.105, 8.893], [5.974, 2.402, 6.028], [12.927, 3.46, 1.414], [6.983, 11.25, 6.297], [2.001, 2.265, 4.673], [2.098, 10.69, 8.499], [9.492, 0.518, 0.881], [3.587, 3.776, 10.198], [1.322, 3.412, 2.96], [3.0, 0.28, 4.992], [6.447, 3.897, 8.204], [9.025, 10.114, 4.443], [11.071, 1.048, 3.176], [5.221, 7.407, 10.278], [6.688, 7.657, 8.375], [2.54, 3.68, 12.017], [11.698, 5.438, 1.215], [6.791, 11.042, 3.279], [9.219, 13.13, 4.944], [7.885, 2.427, 8.159], [1.785, 5.117, 12.96], [3.465, 2.869, 2.849], [3.893, 5.255, 6.962], [9.051, 5.808, 0.23], [12.635, 11.369, 0.954], [5.894, 4.608, 3.705], [7.918, 7.995, 5.959], [11.018, 10.895, 8.578], [2.358, 12.635, 7.033], [6.68, 13.133, 9.186], [1.397, 9.464, 4.887], [8.693, 9.916, 7.279], [10.663, 3.05, 5.047], [2.644, 6.708, 2.108], [6.215, 0.252, 7.109], [9.501, 2.959, 2.739], [11.904, 8.878, 7.648], [3.596, 2.509, 8.281]], "Si": [[0.824, 8.09, 4.998], [7.817, 5.979, 1.059], [11.425, 9.065, 2.742], [1.493, 2.657, 12.228], [0.763, 10.813, 9.152], [5.002, 12.024, 0.478], [4.602, 1.91, 2.722], [7.868, 0.604, 4.305], [6.066, 0.93, 5.8], [0.079, 5.512, 7.798], [1.459, 7.411, 1.522], [11.888, 2.424, 5.665], [11.937, 5.416, 4.023], [11.402, 6.165, 8.947], [8.31, 3.098, 12.613], [2.04, 10.713, 12.591], [12.156, 10.338, 7.775], [10.69, 12.838, 0.734], [12.45, 1.202, 3.743], [10.325, 9.485, 4.822], [13.041, 10.703, 2.228], [12.933, 7.314, 3.098], [7.206, 8.696, 11.696], [9.767, 5.998, 4.744], [8.115, 11.278, 7.269], [6.678, 4.006, 0.791], [11.235, 0.657, 9.474], [1.724, 7.016, 8.498], [12.474, 1.02, 0.303], [0.677, 9.557, 11.12], [7.502, 11.912, 9.438], [0.662, 3.661, 9.079], [8.395, 4.715, 10.772], [1.86, 9.719, 1.523], [12.38, 3.129, 12.314], [10.232, 11.265, 12.241], [9.324, 12.813, 10.674], [7.726, 0.852, 12.071], [9.69, 7.665, 8.632], [7.288, 12.221, 0.461], [4.344, 0.268, 4.373], [5.655, 6.785, 9.002], [1.69, 7.461, 10.844], [10.634, 1.328, 7.314], [8.532, 4.179, 5.595], [11.598, 9.425, 11.583], [6.122, 7.233, 13.173], [11.861, 2.821, 10.076], [9.685, 8.509, 1.283], [4.884, 3.762, 10.925], [4.417, 1.055, 0.577], [5.985, 10.261, 10.406], [6.341, 3.389, 2.963], [0.916, 6.296, 12.739], [2.073, 1.25, 0.833], [2.095, 3.48, 5.516], [3.843, 6.616, 7.557], [1.723, 0.803, 10.821], [8.602, 7.077, 2.903], [8.777, 7.104, 10.838], [11.634, 11.236, 5.664], [5.002, 5.135, 12.819], [9.369, 7.752, 6.227], [8.431, 2.759, 3.753], [1.335, 0.472, 7.327], [0.261, 13.072, 9.292], [2.233, 2.585, 7.68], [10.159, 4.217, 9.32], [5.399, 1.545, 11.653], [7.738, 12.062, 2.741], [9.854, 12.602, 6.35], [9.114, 3.048, 7.581], [13.177, 4.417, 5.741], [6.443, 4.656, 9.483], [13.127, 12.174, 4.075], [3.932, 0.106, 10.488], [8.413, 10.124, 13.182], [1.051, 12.865, 12.708], [4.189, 11.275, 11.646], [11.931, 5.507, 12.947], [0.513, 2.397, 2.173], [10.536, 7.461, 12.466]]}}, "run_times": ["melt and quenches on learned NEPs in LAMMPS, and an anneal on PET-MAD-S 1.6, 6 runs (144 to 145 atoms): 8,584 to 8,764 s each on 4 vCPUs (AMD EPYC).", "r²SCAN+rVV10 relaxation in VASP, 6 runs (144 to 145 atoms): 490 to 1,137 s each on 16 vCPUs (AMD EPYC, Intel Xeon).", "r²SCAN response to a field in VASP, 3 runs (144 atoms): 1,142 to 1,513 s each on 16 vCPUs (AMD EPYC, Intel Xeon).", "r²SCAN+rVV10 force constants in VASP, 3 runs (144 atoms): 634 to 796 s each on 16 vCPUs (AMD EPYC, Intel Xeon).", "r²SCAN+rVV10 elastic constants in VASP, 6 runs (144 to 145 atoms): 654 to 1,147 s each on 16 vCPUs (AMD EPYC, Intel Xeon).", "HSE06 levels in VASP, 4 runs (144 atoms): 74 to 384 s each on 16 vCPUs (AMD EPYC).", "r²SCAN optical spectrum in VASP, 4 runs (144 atoms): 273 to 759 s each on 16 vCPUs (AMD EPYC, Intel Xeon).", "r²SCAN response to a field in VASP, with no result: 70 s on 16 vCPUs (AMD EPYC).", "r²SCAN response to a field in VASP (again, by damped steps, as the Born charges had missed their sum rule) (144 atoms): 2,823 s on 16 vCPUs (Intel Xeon)."]}